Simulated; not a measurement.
{"formula": "MgBe2Se3", "space_group": "Cc", "property": "relaxed structure and formation energy", "method": {"name": "r²SCAN", "program": "dft", "known_error": "On compounds other than oxides and halides in our tests, it missed measured formation enthalpies by 0.06 eV per atom and volumes by 1.6% on average. Its competing phases and elements may have used any of our builds. Put on one zero, their energies agreed within 0.13 meV per atom in nine of ten, but about one magnetic run in fifty ended in another state."}, "notes": ["A learned potential took the relaxation's first steps, and DFT finished it. No distortion of lower symmetry was looked for, except any that an order of spins or orbitals brings, so the crystal may be unstable against one.", "The hull is built from a list of measured and predicted phases of these elements, in the same method. Most of those were relaxed by a learned potential and then loosely by DFT, which in a few left the potential's cell as it was.", "A label such as Be1 counts that element's sites, in the structure's order.", "The formation energy is relative to hcp Mg, hcp Be and trigonal Se.", "Our list of phases has no other structure of this formula, so none was compared.", "The gap in r²SCAN is typically 20 to 30% too narrow, by our tests."], "values": {"formation_energy_eV_per_atom": -1.066, "energy_above_hull_meV_per_atom": 51, "cohesive_energy_eV_per_atom": 3.88, "band_gap_eV": 3.18, "gap_is_direct": false, "least_direct_gap_eV": 3.45, "density_g_per_cm3": 3.88, "volume_Å3_per_atom": 19.92, "magnetic_order": "none", "dimensions_of_bonding": 3, "is_polar": true, "nearest_neighbours_Å": {"Be–Se": 2.23, "Mg–Se": 2.52}, "neighbours": {"Mg": "4 Se (1 at 2.52, 1 at 2.54 and 2 at 2.55 Å) [MgSe₄ tetrahedron, angles 104 to 115°]", "Be1": "4 Se (1 at 2.23, 1 at 2.26 and 2 at 2.27 Å) [BeSe₄ tetrahedron, angles 104 to 114°]", "Be2": "4 Se at 2.23 to 2.30 Å [BeSe₄ tetrahedron, angles 106 to 115°]", "Se1": "2 Be at 2.23 Å (119° apart) and 2 Mg at 2.52 and 2.55 Å", "Se2": "3 Be (1 at 2.26, 1 at 2.29 and 1 at 2.30 Å) and 1 Mg at 2.54 Å", "Se3": "3 Be (1 at 2.25 and 2 at 2.27 Å) and 1 Mg at 2.55 Å"}, "shortest_distances_of_other_pairs_Å": {"Mg–Be": 3.76, "Be–Be": 3.76, "Mg–Mg": 3.86}, "lowest_mixture_of_other_formulas": [{"formula": "BeSe", "space_group": "F-43m", "share_of_atoms": 0.667, "formation_energy_eV_per_atom": -0.939, "structure_is_from": "the Materials Project"}, {"formula": "MgSe", "space_group": "P6_3mc", "share_of_atoms": 0.333, "formation_energy_eV_per_atom": -1.473, "structure_is_from": "the Materials Project"}], "energy_above_that_mixture_meV_per_atom": 51}, "structure": {"cell": {"a": 6.624, "b": 11.589, "c": 6.565, "beta": 108.44}, "sites": [["Mg", "4a", 0, 0.0877, 0], ["Be", "4a", 0.0024, 0.4167, 0.9946], ["Be", "4a", 0.4961, 0.2431, 0.9937], ["Se", "4a", 0.3549, 0.3986, 0.0964], ["Se", "4a", 0.3594, 0.2315, 0.6274], ["Se", "4a", 0.4054, 0.0803, 0.1305]], "relaxed_in": "r²SCAN", "before_relaxation": {"source": "a calculated one from the Alexandria database", "space_group": "Cc", "cell": {"a": 6.658, "b": 11.655, "c": 6.588, "beta": 108.43}, "sites": [["Mg", "4a", 0, 0.0879, 0], ["Be", "4a", 0.0023, 0.4168, 0.9938], ["Be", "4a", 0.496, 0.243, 0.9929], ["Se", "4a", 0.354, 0.398, 0.0946], ["Se", "4a", 0.3584, 0.2306, 0.6265], ["Se", "4a", 0.4065, 0.0803, 0.1298]]}}, "notes_on_the_results": {"notes": ["Through its 4 Se, Mg shares corners with 2 Mg (Mg–Se–Mg 99°) and 10 Be. Through its 4 Se, each Be shares corners with 5 Mg and 7 Be (Be–Se–Be 112 to 119°).", "The MgSe in the mixture lies 11 meV per atom below a measured form, which is in space group Fm-3m (COD 9008673).", "No moments survive from a start with parallel spins.", "The band gap is indirect, from Γ to the zone-boundary point k = (0, 1, 0). The least direct gap lies at the zone-boundary point k = (0, 1, 0). Here k is in the reciprocal axes of the conventional cell."]}, "run_times": {"relaxation_and_ground_state": ["The learned potential PET-MAD, first guess at the structure, which DFT may not use (12 atoms): 10 s on 4 vCPUs (Intel Xeon).", "r²SCAN single point, 2 runs (12 atoms): 11 s (36 k-points, spin-polarised) and 36 s (192 k-points) on 4 vCPUs.", "r²SCAN relaxation (12 atoms, 36 k-points, 4 steps): 11 s on 4 vCPUs (AMD EPYC 9R45).", "r²SCAN single point with band energies, 2 runs (12 atoms, 36 k-points): 16 s (bands at 10 k-points) and 32 s (bands at 75 k-points) on 4 vCPUs (Intel Xeon Platinum 8488C).", "Together these used 7.7 vCPU-minutes."]}}